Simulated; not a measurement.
{"formula": "TiNi9As2", "space_group": "P4/mmm", "property": "electric field gradients and quadrupole couplings", "method": {"name": "r²SCAN", "program": "our DFT code", "known_error": "In our tests on 74 crystals, none a known magnet or with a U, 83 quadrupole couplings lay typically 10% from the measured ones, but small ones can be far off, and in four salts with nearly degenerate d orbitals Fe's Mössbauer splittings were mostly 1.6 to 3 times too large."}, "notes": ["The gradients are for atoms at rest. Vzz is the tensor's principal value of largest size. A coupling is the size of eQVzz/h, for the isotope's tabulated quadrupole moment Q (Stone, IAEA, INDC(NDS)-0833, 2021). A site's number counts its element's sites in the structure's order.", "The gradient at Ni1, Ni2, Ni3 and Ni4 is less sure than the known error says. In our repeats of gradients over 0.3 × 10²¹ V/m² that passed our other checks, our DFT code's and VASP's sizes differed by over a quarter at 17 of 48 sites of Ni and 12 of 44 of Ir, against 4% of all others.", "The gradients are those of the magnetic state, whose order, uneven filling of the orbitals or slight distortion can give a site a gradient or an asymmetry that the structure's symmetry forbids. Where it makes a site's atoms differ, the largest is given. An NQR line leaves out the hyperfine field of that order, which would split it."], "caution": "Some of these results are doubtful; see the notes after them.", "structure": {"cell": {"a": 3.554, "c": 10.707}, "sites": [["Ti", "1a", 0, 0, 0], ["Ni", "1c", 0.5, 0.5, 0], ["Ni", "2e", 0, 0.5, 0.5], ["Ni", "2h", 0.5, 0.5, 0.3354], ["Ni", "4i", 0, 0.5, 0.1673], ["As", "2g", 0, 0, 0.333]], "relaxed_in": "r²SCAN", "starting_structure": "a calculated one from the Alexandria database"}, "values": {"sites": {"Ti": {"Vzz_1e21_V_per_m2": 0.8, "asymmetry": 0.0, "isotope": "49Ti", "quadrupole_coupling_size_MHz": 4.79, "highest_NQR_line_MHz": 1.03}, "Ni1": {"Vzz_1e21_V_per_m2": -4.51, "asymmetry": 0.0, "isotope": "61Ni", "quadrupole_coupling_size_MHz": 17.7, "highest_NQR_line_MHz": 8.84}, "Ni2": {"Vzz_1e21_V_per_m2": -6.01, "asymmetry": 0.23, "isotope": "61Ni", "quadrupole_coupling_size_MHz": 23.5, "highest_NQR_line_MHz": 11.9}, "Ni3": {"Vzz_1e21_V_per_m2": -5.54, "asymmetry": 0.0, "isotope": "61Ni", "quadrupole_coupling_size_MHz": 21.7, "highest_NQR_line_MHz": 10.8}, "Ni4": {"Vzz_1e21_V_per_m2": -4.83, "asymmetry": 0.3, "isotope": "61Ni", "quadrupole_coupling_size_MHz": 18.9, "highest_NQR_line_MHz": 9.6}, "As": {"Vzz_1e21_V_per_m2": 1.83, "asymmetry": 0.0, "Vzz_axis": "along c", "isotope": "75As", "quadrupole_coupling_size_MHz": 13.8, "highest_NQR_line_MHz": 6.88}}}, "ground_state": {"method": "r²SCAN", "program": "our DFT code", "energy_above_hull_meV_per_atom": 52, "magnetic_order": "ferromagnetic", "kind_of_order_is_decided_in_this_method": false}, "notes_on_the_results": {"notes": ["By Löwdin's projections, As's p orbital along the axis of Vzz holds 1.26 electrons, and the two across it 1.27 each on average. These counts move charge from anions to cations, so they compare only between sites with like neighbours, and to about 0.03 electron. In our tests an imbalance of under 0.2 electron followed the gradient poorly.", "At Ti, Ni1, Ni2, Ni3 and Ni4, a coarser mesh of k-points may change the gradient by up to a quarter, or by 0.04 × 10²¹ V/m² where it is small.", "The remaining notes are on the crystal's structure and ground state.", "The magnetic order is undecided, since the lowest states are too close to rank with confidence. DFT often gives a metal weak moments that the real one lacks, so this one's may not be real."]}, "run_times": {"this_property": ["Our DFT code, r²SCAN single point with electric field gradients, 2 runs (12 atoms, spin-polarised): 70 s (726 k-points) and 93 s (1,296 k-points) on 16 vCPUs (Intel Xeon).", "Our DFT code, r²SCAN single point (12 atoms, 784 k-points, spin-polarised): 1.7 min on 16 vCPUs (Intel Xeon).", "Together these used 70 vCPU-minutes."]}}